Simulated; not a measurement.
{"formula": "LaTiO3Br", "space_group": "C2/m", "property": "refractive index and optical absorption", "method": {"name": "r²SCAN by independent particles, moved to HSE06's gap, without excitons, local fields, phonons or spin–orbit coupling", "program": "dft", "known_error": "In our tests on 54 crystals with direct gaps over 1.2 eV, it missed the refractive index measured below the gap by 3% on average, while Abbe numbers were about a quarter too high, and absorption near the edge was often only half the measured."}, "notes": ["r²SCAN misplaces the f levels of La, so the transitions from or to them are unreliable.", "The onsets share the error of HSE06's gap. In our tests on 35 oxides of early transition metals to which it gave over 4 eV, HSE06's gap was always wider than the measured one, mostly an edge of absorption, by 1.0 eV on average.", "Coordinates of k are in the reciprocal axes of the conventional cell.", "The remaining notes are on the crystal's structure and ground state.", "In a wide-gap oxide of Ti, V, Nb, Ta, Mo or W, the gap in r²SCAN is typically 0 to 15% below the measured edge of absorption, by our tests."], "caution": "Some of these results are doubtful; see the notes after them.", "values": {"refractive_index_at_long_wavelengths": 2.05, "electronic_permittivity": 4.22, "refractive_index_at_589_nm": 2.11, "refractive_index_at_589_nm_by_polarisation": {"along b": 2.08, "at 42° from c": 2.09, "at 27° from a": 2.16}, "birefringence_at_long_wavelengths": 0.071, "birefringence_at_589_nm": 0.077, "abbe_number": 27, "onset_of_direct_absorption_at_1_per_μm_eV": 4.57, "onset_above_band_gap_eV": 0.0, "onset_of_direct_absorption_at_10_per_μm_eV": 4.88, "direct_absorption_at_589_nm_per_μm": 0, "efficiency_of_an_ideal_solar_cell_0.5_μm_thick_by_direct_absorption_percent": 0.0}, "structure": {"cell": {"a": 9.858, "b": 4.027, "c": 11.024, "beta": 105.62}, "sites": [["La", "4i", 0.223, 0, 0.2239], ["Ti", "4i", 0.3762, 0, 0.5568], ["O", "4i", 0.1699, 0, 0.4464], ["O", "4i", 0.3455, 0, 0.7167], ["O", "4i", 0.4277, 0, 0.3899], ["Br", "4i", 0.1093, 0, 0.9002]], "relaxed_in": "r²SCAN", "starting_structure": "a calculated one, made by putting other elements into a structure from the Materials Project or the Crystallography Open Database and relaxing it with the learned potential PET-OMat"}, "ground_state": {"method": "r²SCAN", "program": "dft", "energy_above_hull_meV_per_atom": 23, "magnetic_order": "none"}, "notes_on_the_results": {"notes": ["Every transition is moved up by 1.05 eV, which makes the least direct gap 4.57 eV, as in HSE06. That is also its band gap, to within 0.02 eV.", "The transition across r²SCAN's least direct gap, at a point near k = (0.64, 0, −0.24), is weak: its Kane energy 2|p|²/m is 0.27 eV, as a mean over polarisations. The first transition at that point whose mean Kane energy is 1 eV or more lies 1.98 eV higher.", "Some polarisation reaches 1 per μm at 4.57 eV, and at 4.88 eV all of them do, a spread of 0.31 eV. The first polarisation lies at 20° from c and the last at 38° from a, 88° apart.", "Up to 12 eV, the mean ε₂, smoothed by 0.1 eV, has peaks of 4.3 at 5.5 eV, 5.2 at 7.2 eV and 6.1 at 9.3 eV.", "Spin–orbit coupling, which is left out, narrows the band gap by 0.08 eV, and may move the onsets by as much."]}, "run_times": {"this_property": ["HSE06 single point with band energies (12 atoms, 30 k-points, bands at 6 k-points): 20 s on 16 vCPUs (Intel Xeon).", "r²SCAN single point with independent-particle optics (12 atoms, 98 k-points, 125 bands, k·p interpolation between the k-points): 96 s on 4 vCPUs (Intel Xeon).", "r²SCAN single point with independent-particle optics (12 atoms, 98 k-points, 1 k-point for the optics, 58 empty bands): 30 s on 4 vCPUs (Intel Xeon).", "Together these used 14 vCPU-minutes."]}}